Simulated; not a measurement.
{"title": "The resistivity that dilute Cl adds to Al5Mo", "method": "Plane-wave PAW DFT in our DFT code, at 570 eV with a Fermi–Dirac smearing of 0.1 eV. In a small cell of 96 sites, r²SCAN relaxed each defect from one or more shaken starts with no symmetry, and the lowest end was searched for lower electronic and magnetic states in each functional but LAK, which is run without spin, and only where r²SCAN finds no moment. A moment that gains under 0.01 eV is dropped. That form, and up to two within 0.2 eV of it, were then relaxed with their symmetry held in a large cell of 192 sites at the crystal's own lattice, which chose between them. The resistivity is that of a lone defect in the infinite metal, to all orders in the large cell's self-consistent potential (on 3×3×3 k-points), and is averaged over its equivalent sites and orientations. One at.% is one defect for each 100 of the crystal's atoms. PBEsol, RPBE and LAK take the same structure, scaled to their own volume of the crystal. It's the cold, dilute limit, with no phonons, clusters or Kondo effect, and with no spin–orbit coupling unless that is named.", "our tests": "In our r²SCAN tests on about ten symmetric defects in six good metals, a denser mesh or a smearing of 0.04 eV changed the resistivity by at most 2%, and a cell of half the size by at most 4% (or 5% for one very weak scatterer). On 28 impurities' places, about twice as many fresh starts of the same kinds found nothing lower by more than about 0.01 eV, but other kinds of start often did. The functionals' spread is no bound on the error. Every guest between the sites also had a separate search, which began with it in a host atom's place. That found a lower form for about one in twelve, all in compounds, and their records give that form or tell of it. About half of all the guests between the sites also had a wider search in VASP, which led to a form lower than ours for about 4% of them, so some of the rest probably have one too. Where H, B, C, N, O, F, P, S, Cl or Ar stands for a host atom, it was also searched from farther off that site. That found a lower form or pair at about one site in five, as their records say. Other guests had that search only in a few roomy hosts. About 600 of the searched sites also had a wider search in VASP, which led to a still lower form or pair at about 4% of them, so some of the rest probably have one too.", "lab check": "This method passed its lab check on elemental metals. The main method differed from the measured residual resistivities of 67 solutes and vacancies, in 12 elemental metals, by 30% on average, where our limit for passing is 35%. The 6 vacancies were off by a factor of 1.6 on average (5 too high), and the 12 solutes in cobalt by a factor of 1.6 on average (11 too low). The worst was a magnetic solute, too low by a factor of 4.9 in r²SCAN, but within a quarter in three other functionals. The main method differed from 6 less certain values, among them Ru's only two, by a factor of 2.3 on average. We found no measurement for Rh, Ir or a compound.", "host": {"formula": "Al5Mo", "structure": "space group R-3c", "space group": "R-3c (167)", "a, b and c in r²SCAN, Å": [4.904, 4.904, 26.216]}, "defects": [{"defect": "Cl between the sites", "the added resistivity in the dilute limit, in µΩ·cm per at.%, as a mean over directions": {"r²SCAN": 30.1, "PBEsol": 31.8, "RPBE": 31.8, "LAK": 28.6}, "the methods' range, as % of their mean": 10, "that resistivity along each axis, in r²SCAN": {"a": 35.3, "c": 19.7}, "that resistivity from the small cell, in r²SCAN": {"relaxed": 35.7}, "the relaxed defect, in r²SCAN": {"nearest atoms' distances from it, Å (and those of their sites in the perfect crystal)": ["3 Al at 2.23 (1.68)", "2 Al at 2.32 (2.12)"], "largest move of a host atom, Å": 0.55, "swelling of the crystal at a fixed number of sites, Å³, from the stress": 25.8}, "search": {"starts": 8, "of which ended in this form": 2, "next lowest ends, in r²SCAN": [{"eV higher, in the small cell": 0.55, "nearest atoms": {"Al": 4, "Mo": 1}, "shortest distance, Å": 2.21}, {"eV higher, in the small cell": 0.59, "nearest atoms": {"Al": 3, "Mo": 1}, "shortest distance, Å": 2.16}, {"eV higher, in the small cell": 0.64, "nearest atoms": {"Al": 4, "Mo": 1}, "shortest distance, Å": 2.11}]}, "doubts": ["Some of these results are doubtful; see the notes after them."], "notes_on_the_results": {"doubts": ["The small cell's value is 19% higher, so the large one's may not have converged."]}}, {"defect": "Cl on the Al site 12c", "the added resistivity in the dilute limit, in µΩ·cm per at.%, as a mean over directions": {"r²SCAN": 39.9, "PBEsol": 40.3, "RPBE": 40.5, "LAK": 39.2}, "the methods' range, as % of their mean": 3, "that resistivity along each axis, in r²SCAN": {"a": 40.9, "c": 38.0}, "that resistivity from the small cell, in r²SCAN": {"relaxed": 40.4, "with the host's atoms left on their sites": 42.6}, "the relaxed defect, in r²SCAN": {"nearest atoms' distances from it, Å (and those of their sites in the perfect crystal)": ["1 Al at 2.37 (2.20)", "1 Al at 2.47 (2.40)", "1 Mo at 2.47 (2.48)", "1 Al at 2.73 (2.65)", "1 Al at 2.76 (2.64)", "1 Al at 2.83 (2.73)", "1 Al at 2.93 (2.93)"], "largest move of a host atom, Å": 0.17, "distance from the site's middle, Å": 0.62, "swelling of the crystal at a fixed number of sites, Å³, from the stress": 8.2}, "search": {"starts": 2, "of which ended in this form": 2}}, {"defect": "Cl bound to a vacancy on the Al site 18e", "the added resistivity in the dilute limit, in µΩ·cm per at.%, as a mean over directions": {"r²SCAN": 24.4, "PBEsol": 23.5, "RPBE": 23.5, "LAK": 23.9}, "the methods' range, as % of their mean": 4, "that resistivity along each axis, in r²SCAN": {"a": 27.3, "c": 18.5}, "that resistivity from the small cell, in r²SCAN": {"relaxed": 25.1, "with the host's atoms left on their sites": 24.8}, "the relaxed defect, in r²SCAN": {"nearest atoms' distances from it, Å (and those of their sites in the perfect crystal)": ["1 Al at 2.23 (1.98)", "1 Mo at 2.37 (2.24)", "1 Al at 2.54 (2.47)", "1 Al at 2.62 (2.56)", "1 Al at 2.75 (2.66)"], "largest move of a host atom, Å": 0.29, "distance from the site's middle, Å": 0.83, "swelling of the crystal at a fixed number of sites, Å³, from the stress": 10.2}, "search": {"starts": 2, "of which ended in this form": 1, "next lowest ends, in r²SCAN": [{"eV higher, in the large cell": 0.14, "nearest atoms": {"Mo": 1, "Al": 6}, "shortest distance, Å": 2.4}]}}, {"defect": "Cl bound to a vacancy on the Mo site", "the added resistivity in the dilute limit, in µΩ·cm per at.%, as a mean over directions": {"r²SCAN": 68.0, "PBEsol": 66.4, "RPBE": 68.4, "LAK": 70.0}, "the methods' range, as % of their mean": 5, "that resistivity along each axis, in r²SCAN": {"a": 72.3, "c": 59.2}, "that resistivity from the small cell, in r²SCAN": {"relaxed": 68.5, "with the host's atoms left on their sites": 57.5}, "the relaxed defect, in r²SCAN": {"nearest atoms' distances from it, Å (and those of their sites in the perfect crystal)": ["1 Al at 2.30 (2.09)", "1 Al at 2.33 (2.01)", "1 Al at 2.37 (2.09)", "1 Al at 2.82 (2.74)", "1 Al at 2.87 (2.77)"], "largest move of a host atom, Å": 0.32, "distance from the site's middle, Å": 1.0, "swelling of the crystal at a fixed number of sites, Å³, from the stress": 16.5}, "search": {"starts": 2, "of which ended in this form": 2}}], "where it sits": {"about": "Each place's energy over the lowest one's, in eV, with any host atom that it replaces returned to the crystal. Vibrations are left out, and this doesn't say how much dissolves. The energies depend on the host's chemical potentials, and are given at the two outer bounds, where one of its own point defects costs nothing. A compound that forms a second phase first can stop an eV or more short of either. A functional is left out if those defects lack it, or if in it they would form by themselves. A place that is lowest at both bounds is lowest at any composition, and otherwise these don't settle it.", "at the bound that is rich in Al": {"between the sites": {"r²SCAN": 2.52, "PBEsol": 2.57, "RPBE": 2.52}, "on the Al site 12c": {"r²SCAN": 1.25, "PBEsol": 1.18, "RPBE": 1.18}, "bound to a vacancy on the Al site 18e": {"r²SCAN": 1.05, "PBEsol": 1.0, "RPBE": 1.01}, "bound to a vacancy on the Mo site": {"r²SCAN": 0.0, "PBEsol": 0.0, "RPBE": 0.0}}, "at the bound that is rich in Mo": {"between the sites": {"r²SCAN": 2.01, "PBEsol": 2.09, "RPBE": 2.01}, "on the Al site 12c": {"r²SCAN": 0.2, "PBEsol": 0.18, "RPBE": 0.18}, "bound to a vacancy on the Al site 18e": {"r²SCAN": 0.0, "PBEsol": 0.0, "RPBE": 0.0}, "bound to a vacancy on the Mo site": {"r²SCAN": 2.22, "PBEsol": 2.09, "RPBE": 1.95}}, "halfway between those": {"between the sites": {"r²SCAN": 1.74, "PBEsol": 1.83, "RPBE": 1.76}, "on the Al site 12c": {"r²SCAN": 0.2, "PBEsol": 0.18, "RPBE": 0.18}, "bound to a vacancy on the Al site 18e": {"r²SCAN": 0.0, "PBEsol": 0.0, "RPBE": 0.0}, "bound to a vacancy on the Mo site": {"r²SCAN": 0.58, "PBEsol": 0.55, "RPBE": 0.47}}}, "series": ["The resistivity of Cl between the sites in conductors for wiring", "The resistivity of foreign atoms between the sites of Al5Mo", "The resistivity of Cl in place of an atom in conductors for wiring", "The resistivity of foreign atoms on the Al site 12c of Al5Mo", "The resistivity of foreign atoms on the Al site 18e of Al5Mo", "The resistivity of foreign atoms on the Mo site of Al5Mo"], "structures, in r²SCAN": {"crystal": {"primitive vectors, Å": [[-4.9036, 0.0, 0.0], [2.4518, -4.2467, 0.0], [2.4518, 1.4156, 8.7385]], "atoms, Å": ["Al 0 -2.8311 0.0601", "Al -1.6847 0 6.5539", "Al 1.6847 -2.8311 2.1846", "Al 0 -2.8311 4.3092", "Al -0.8423 -1.3721 2.1846", "Al 0 0 8.6784", "Al 0.8423 -1.459 6.5539", "Al 0 0 4.4294", "Al -3.2941 -0.0434 2.1846", "Al 3.2941 -2.7877 6.5539", "Mo 2.4518 -1.4156 4.3693", "Mo 0 0 0"], "supercell, in primitive vectors": [[2, -1, 1], [-2, -1, 1], [-2, -3, -1]]}, "Cl between the sites": {"place in the crystal, Å": [0.0, 0.0, 6.554], "nearest atoms, from there": ["Cl 0 0 0", "Al 1.117 1.934 0", "Al -2.234 0 0", "Al 1.117 -1.934 0", "Al 0 0 2.324", "Al 0 0 -2.324", "Al -1.598 -2.768 0", "Al -1.598 2.768 0", "Al 3.196 0 0", "Al 2.447 -1.395 2.243", "Al -2.431 -1.422 2.243", "Al 2.447 1.395 -2.243", "Al -2.431 1.422 -2.243", "Al -0.016 2.816 2.243", "Al -0.016 -2.816 -2.243", "Mo 2.509 1.446 2.231", "Mo -2.507 1.45 2.231", "Mo -0.002 -2.896 2.231", "Mo -2.507 -1.45 -2.231", "Mo -0.002 2.896 -2.231", "Mo 2.509 -1.446 -2.231", "Al -4.212 1.591 0.04", "Al 0.728 4.443 -0.04", "Al 3.484 2.852 0.04", "Al -4.212 -1.591 -0.04", "Al 0.728 -4.443 0.04", "Al 3.484 -2.852 -0.04"]}, "Cl on the Al site 12c": {"place in the crystal, Å": [0.0, -2.831, 0.06], "nearest atoms, from there": ["Cl -0.049 0.387 -0.479", "Al -0.801 -1.415 2.05", "Al 1.677 0.014 2.075", "Al -0.886 1.428 2.127", "Al 0.009 -2.815 -0.132", "Mo -0.009 2.825 -0.059", "Al -1.676 -0.039 -2.288", "Al 0.876 -1.438 -2.288", "Al 0.87 1.489 -2.365", "Al 2.56 1.414 -0.108", "Al -2.567 1.445 -0.109", "Mo 2.569 -1.469 -0.058", "Mo -2.572 -1.474 -0.051", "Al 1.594 2.736 2.119", "Al 1.607 -2.754 2.111", "Al -3.194 -0.005 2.114", "Al -1.687 -2.803 -2.231", "Al 3.292 -0.06 -2.245", "Al -1.621 2.872 -2.255", "Al 0.008 -0.004 4.211", "Mo 0.005 0.006 -4.417", "Al -0.767 -4.219 2.12", "Al -0.759 4.236 2.12", "Al -3.294 -2.793 2.138", "Al -3.306 2.795 2.142", "Al 4.081 -1.451 2.142", "Al 4.083 1.448 2.145"]}, "Cl bound to a vacancy on the Al site 18e": {"place in the crystal, Å": [-1.685, 0.0, 6.554], "nearest atoms, from there": ["Cl 0.422 0.332 0.631", "Al 1.648 -0.041 -2.094", "Al 0.089 -2.671 -0.013", "Al -0.75 1.354 -2.196", "Al -2.311 -1.431 -0.023", "Al -2.4 1.467 -0.005", "Mo -0.808 -1.48 -2.28", "Mo -0.859 1.5 2.254", "Al -0.807 -1.485 2.291", "Al 0.038 2.849 -0.006", "Al 1.922 -0.125 2.22", "Al 2.577 1.495 -0.033", "Al 2.631 -1.56 -0.028", "Al -3.211 0.005 2.109", "Al -3.204 -0.013 -2.127", "Mo 1.671 2.833 -2.18", "Mo 1.691 -2.834 2.19", "Al 1.673 -2.824 -2.248", "Al 1.68 2.864 2.254", "Al 0.863 1.369 4.348", "Al -1.614 0.056 4.377", "Al 0.91 1.403 -4.359", "Al 0.844 -1.382 -4.383", "Al -1.613 -0.042 -4.385", "Al 0.906 -1.403 4.366", "Al -0.768 -4.241 -2.121", "Al -0.767 -4.254 2.11"]}, "Cl bound to a vacancy on the Mo site": {"place in the crystal, Å": [2.452, -1.416, 4.369], "nearest atoms, from there": ["Cl 0.438 0.881 0.187", "Al -0.716 -1.352 -2.138", "Al -1.595 -0.062 2.197", "Al 0.857 -1.384 2.2", "Al -0.869 1.381 -2.257", "Al 1.643 0.023 -2.269", "Al 0.016 -2.836 0.072", "Al -2.466 -1.414 -0.051", "Al 0.816 1.367 2.404", "Al 2.519 -1.482 -0.063", "Al -2.573 1.421 0.087", "Al 2.712 1.543 0.018", "Al 0 3.149 -0.121", "Al -3.226 0.047 -2.16", "Al 1.584 -2.809 -2.169", "Al -1.653 -2.775 2.172", "Al 3.227 -0.057 2.18", "Al -1.593 2.813 2.18", "Al 1.69 2.783 -2.22", "Al 0.002 0.002 -4.424", "Al -0.016 -0.046 4.433", "Al -0.849 -4.179 -2.188", "Al 0.849 4.208 2.201", "Al -4.077 -1.368 2.204", "Al -3.238 2.84 -2.213", "Al 3.233 -2.867 2.217", "Al 4.109 1.364 -2.241"]}}, "run_times": ["r²SCAN relaxation of the perfect crystal in our DFT code (12 atoms): 57 s on 8 vCPUs (AMD EPYC).", "r²SCAN relaxations from several starts, without symmetry, in our DFT code, 4 runs (96 to 97 atoms): 729 to 3,935 s each on 16 vCPUs (AMD EPYC 9755, Intel Xeon, Intel Xeon 6975P-C).", "r²SCAN search for lower electronic states in our DFT code, 4 runs (96 to 97 atoms): 651 to 1,438 s each on 16 vCPUs (AMD EPYC 9R45, Intel Xeon 6975P-C).", "PBEsol stresses of the perfect crystal, for its volume, in our DFT code (12 atoms): 118 s on 8 vCPUs (AMD EPYC).", "PBEsol search for lower electronic states in our DFT code, 4 runs (96 to 97 atoms): 308 to 635 s each on 16 vCPUs (AMD EPYC, AMD EPYC 9755, Intel Xeon 6975P-C).", "RPBE stresses of the perfect crystal, for its volume, in our DFT code (12 atoms): 119 s on 8 vCPUs (AMD EPYC).", "RPBE search for lower electronic states in our DFT code, 4 runs (96 to 97 atoms): 453 to 1,430 s each on 16 vCPUs (AMD EPYC, AMD EPYC 9755, Intel Xeon).", "r²SCAN relaxation in our DFT code, 5 runs (192 to 193 atoms): 254 to 741 s each on 16 vCPUs (AMD EPYC, AMD EPYC 9755, Intel Xeon, Intel Xeon 6975P-C).", "r²SCAN residual resistivity in our DFT code, 11 runs (96 to 193 atoms): 257 to 943 s each on 16 vCPUs (AMD EPYC, AMD EPYC 9755, Intel Xeon, Intel Xeon 6975P-C, Intel Xeon Platinum 8488C).", "PBEsol residual resistivity in our DFT code, 4 runs (192 to 193 atoms): 276 to 928 s each on 16 vCPUs (AMD EPYC, AMD EPYC 9755).", "RPBE residual resistivity in our DFT code, 4 runs (192 to 193 atoms): 346 to 718 s each on 16 vCPUs (AMD EPYC 9755, Intel Xeon, Intel Xeon 6975P-C, Intel Xeon Platinum 8488C).", "LAK stresses of the perfect crystal, for its volume, in our DFT code (12 atoms): 163 s on 8 vCPUs (Intel Xeon).", "LAK residual resistivity in our DFT code, 4 runs (192 to 193 atoms): 373 to 754 s each on 16 vCPUs (AMD EPYC 9755, Intel Xeon 6975P-C).", "r²SCAN single point on the perfect supercell in our DFT code, 2 runs (96 to 192 atoms): 33 to 34 s each on 16 vCPUs (AMD EPYC).", "PBEsol single point on the perfect supercell in our DFT code (192 atoms): 24 s on 16 vCPUs (AMD EPYC).", "RPBE single point on the perfect supercell in our DFT code (192 atoms): 48 s on 16 vCPUs (Intel Xeon).", "r²SCAN stresses of the perfect crystal, for its volume, in our DFT code (12 atoms): 168 s on 8 vCPUs (Intel Xeon)."]}